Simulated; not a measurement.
{"formula": "Mg3ZnCl8", "space_group": "R-3m", "property": "refractive index and optical absorption", "method": {"name": "r²SCAN+rVV10 by independent particles, moved to HSE06's gap, without excitons, local fields, phonons or spin–orbit coupling", "program": "dft", "known_error": "In our tests on 54 crystals with direct gaps over 1.2 eV, it missed the refractive index measured below the gap by 3% on average, while Abbe numbers were about a quarter too high, and absorption near the edge was often only half the measured."}, "notes": ["Local fields would lower the index and the absorption most for light polarised perpendicular to its layers. In our tests on four layered semiconductors, that index less the one within the layers was 0.2 to 0.6 too high, so a large birefringence may be half the real one, and a small one many times too small or of the wrong sign.", "The onsets rest on HSE06's gap, which is too narrow in such halides, and leave out excitons, which lower a real edge and so take back part of that error. In our tests on five, that gap lay from 1.5 eV under the measured edge of absorption to 0.3 above it.", "The remaining notes are on the crystal's structure and ground state.", "The gap of a halide in r²SCAN+rVV10 is typically 25 to 35% too narrow, by our tests."], "values": {"refractive_index_at_long_wavelengths": 1.74, "electronic_permittivity": 3.02, "refractive_index_at_589_nm": 1.76, "refractive_index_at_589_nm_by_polarisation": {"across c": 1.77, "along c": 1.74}, "birefringence_at_long_wavelengths": 0.029, "birefringence_at_589_nm": 0.031, "abbe_number": 51, "onset_of_direct_absorption_at_1_per_μm_eV": 6.17, "onset_above_band_gap_eV": 0.25, "onset_of_direct_absorption_at_10_per_μm_eV": 7.43, "direct_absorption_at_589_nm_per_μm": 0, "efficiency_of_an_ideal_solar_cell_0.5_μm_thick_by_direct_absorption_percent": 0.0}, "structure": {"cell": {"a": 7.2, "c": 17.504}, "sites": [["Mg", "9d", 0.5, 0, 0.5], ["Zn", "3b", 0, 0, 0.5], ["Cl", "6c", 0, 0, 0.2449], ["Cl", "18h", 0.1647, 0.8353, 0.5781]], "relaxed_in": "r²SCAN+rVV10", "starting_structure": "a calculated one from the Alexandria database"}, "ground_state": {"method": "r²SCAN+rVV10", "program": "dft", "energy_above_hull_meV_per_atom": 7, "magnetic_order": "none"}, "notes_on_the_results": {"notes": ["Every transition is moved up by 0.94 eV, which makes the least direct gap 5.92 eV, as in HSE06. That is also its band gap.", "The transition across r²SCAN+rVV10's least direct gap, at Γ, is weak: its Kane energy 2|p|²/m is 0.93 eV, as a mean over polarisations (0.00 across c and 2.8 along c). That is summed over the 3 transitions within about 0.03 eV of the lowest. The first transition at that point whose mean Kane energy is 1 eV or more lies 0.30 eV higher.", "Some polarisation reaches 1 per μm at 5.99 eV, and at 6.22 eV all of them do, a spread of 0.24 eV. By axis, it is first reached at 6.22 eV across c and 5.99 eV along c.", "Up to 13 eV, the mean ε₂, smoothed by 0.1 eV, has peaks of 1.6 at 8.2 eV, 6.1 at 10.1 eV and 6.1 at 12.0 eV.", "The remaining notes are on the crystal's structure and ground state.", "The crystal's relaxation began in space group C2/m with 12 atoms in the primitive cell, and ended within 0.03 Å of the higher symmetry of space group R-3m."]}, "run_times": {"this_property": ["HSE06 single point with band energies (12 atoms, 3×3×3 k-mesh, bands at 6 k-points): 16 s on 16 vCPUs (Intel Xeon).", "r²SCAN+rVV10 single point with independent-particle optics (12 atoms, 4×4×4 k-mesh, 99 bands, k·p interpolation between the k-points): 84 s on 4 vCPUs (Intel Xeon).", "r²SCAN+rVV10 single point with independent-particle optics (12 atoms, 4×4×4 k-mesh, 1 k-point for the optics, 29 empty bands): 44 s on 4 vCPUs (Intel Xeon).", "Together these used 13 vCPU-minutes."]}}